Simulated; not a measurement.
{"film": "CoAl", "face": "CoAl(110)", "precursor": "Co(EtCp)2", "co_reactants": ["AlI3", "H2"], "abbreviations": {"EtCpH": "1-ethylcyclopentadiene, C7H10", "EtCp": "ethylcyclopentadienyl, C7H9"}, "about": "A calculated cycle of thermal atomic layer deposition (ALD), in growth on one face of the film itself, so it says nothing of nucleation on another material. Its values are calculated, and use a measurement only where they say so. The precursor and the process may never have been tried, and volatility wasn't calculated. * marks an adsorbed species, (g) a gas and (s) a solid. Formulas show which atoms are joined, and no multiple bonds.", "caveat": "In rev-vdW-DF2's tests of this slab with Cl, CO and an adatom, a finer k-mesh than the energies' moved an energy of adsorption by up to 0.02 eV (0.8%), a wider cell (where the site was the same) by 0.006 eV (0.3%), and more held layers by 0.04 eV (1.9%), where the percentages are of those energies' mean size. The clean slab has no moment in rev-vdW-DF2, but r²SCAN+rVV10 has a magnetic state that is 41 meV an atom lower, which isn't used.", "series": ["Thermal ALD on CoAl(110) with AlI3 and then H2, in which the metal's precursor changes", "Thermal ALD on CoAl(110) from Co(EtCp)2, in which the co-reactant changes", "Thermal ALD from Co(EtCp)2 and AlI3 and then H2, in which the film or its face changes"], "conditions": "Co(EtCp)2 at 10 Pa for 2 s, then AlI3 at 100 Pa for 10 s, then H2 at 100 Pa for 10 s, each followed by 5 s in vacuum. Single AlI3 units are in equilibrium with larger molecules, which are taken to land as such units with no barrier.", "method": {"slab": "The slab was cut from the crystal at rev-vdW-DF2's lattice (a = 2.839 Å), and is 6.2 Å thick, with its lowest 50% of atoms held and Al and Co outermost. It's the face that NiAl and RhAl have lowest in rev-vdW-DF2, and its surface energy is 5% above that of CoAl's own lowest, (210), at the middle of the film's range of chemical potentials.", "dft": "Plane-wave PAW DFT in our DFT code. Each adsorbed fragment and each step was calculated alone on a slab about 11 to 14 Å wide. Learned potentials proposed poses and paths, and rev-vdW-DF2 gave the structures and the adsorbates' harmonic vibrations. r²SCAN+rVV10, optB88-vdW and RPBE are single points on those. optB88-vdW is close kin to rev-vdW-DF2, so their agreement shows little. RPBE has no dispersion, and can leave a molecule unbound on those structures, which acts as a false barrier to its landing, so its kinetics means little for bulky precursors. r²SCAN+rVV10 would make this slab a magnet, so for states with a moment it ran without spin, and rev-vdW-DF2's change with spin was added. ", "network": "The steps were listed by rule: the loss of each ligand, the scissions of small fragments, chosen transfers of H and of ligands, and the ways to volatile products. A step outside that list may be faster. A metal complex or silane that any of our cycles doses is taken only in the pose in which it lands, even where a step makes it on the face. Some have a form that is lower by 0.2 to about 2 eV, so such a step can be far too slow. A larger ligand breaks down only by the one or two routes that a rough search with the learned potential PET-MAD found easiest, and takes H in one order. That choice matters: for one Ru precursor, adding other cycles' carbon fragments cut the growth 7 to 600 times, and the precursor's own deposition thousands of times. The co-reactant by itself runs on all this cycle's steps, which depend on the precursor's ligands, so its own deposit, and whether growth counts as self-limited, can differ greatly between cycles on one face.", "rates": "Harmonic transition-state theory, on the adsorbates' own modes less a saddle's lowest, with those under 50 cm⁻¹ raised to that, and ideal gases with their full entropy. There's no tunnelling, and equivalent paths count once. Diffusion and a molecule's landing in its adsorbed state are assumed to have no barrier. An atom joins or leaves a solid, with no barrier, as a bare adatom. On a flat face a lone one usually lies well above the solid, so the last ligand may leave more easily at a real step or island. A metal atom can also do so with one of the face's O, as at a kink, and in a further run with one halogen. Either can give etching, which may or may not be real. Where DFT's layers of a compound film's own elements, or of Al or Zn, gather into islands, atoms also pass straight between those and the solids, which can speed etching as well as growth, though a step's values are a lone adatom's. Other atoms first have to leave theirs.", "simulation": "Our own mean-field rate equations, with 15 sites a nm² and nothing fitted to measurements, ran from the clean face for up to 100 cycles. Residues can go on building up for thousands, so even a growth that isn't marked as still changing may later fall, or stop. By-products never return, one with a metal, Si or B but no C or H leaves no faster than its vapour pressure in that functional allows (where it isn't also a reactant, and the calculated solids and 100 Pa of O2 can make it up; RPBE's is often many powers of ten above the others', and can give false etching), and the face keeps its structure. In a cycle, residues stay on top and block the face, and a solid that their chemical potentials favour is only noted. The precursor was also run by itself, on the steps that all its cycles on this face share, and once more with its metal's carbides, nitrides, oxides and phosphides free to grow and one atomic layer of the film within reach. Any carbon of its own can also become graphite, with no barrier, in a third such run, and in no other. In those three its own O, and its N except on a nitride, are crowded as its other fragments are. No other solid has a surface of its own, so the model can miss the growth of an oxide that ends a real window. The cycles ended sooner only where they repeated exactly, or were very slow to integrate. Any others are marked as still changing if their deposit varied by over 5% plus 0.005 atoms a nm² in the last 30, unless they swing. A swing's mean can depend on the time steps. The metal and each calculated compound of the film's two elements can grow, with no barrier to nucleation or to mixing, though a bare metal atom reaches a compound only through its pure solid, and one atomic layer of the earlier film can react in each cycle, or in the whole of a reactant's run by itself. Many windows rest on that depth. Bare foreign adatoms that are under 1e-20 a site name no solid, unless the face also holds islands of them, or bare carbon chains.", "crowding": "A fragment's binding weakens as in DFT's layers of it, or of one with the same two or more atoms other than H, and steeply beyond the densest, which a small cell can make too sharp for a large ligand. Any other, and NH3, is raised by the layer's spreading pressure times its van der Waals footprint, and if it's volatile by at most its binding. Any attraction in DFT's layers is left out, unless single atoms gather into islands. A gas with a calculated vapour pressure counts as volatile above 1e-4 Pa, a sharp switch that can itself start or stop the growth. Only this cycle's own layers lend their curves, so another cycle on this face may crowd the same fragment differently. A molecule that may lie on top of the layer takes almost no room, so one that evaporates slowly can pile up past a layer. A metal complex's saddle is raised as its reactants are, and any other by the mean of its two sides. There are no hydrogen bonds between unlike species, so NH3 and H2O are hindered too much. In 5678 of our rev-vdW-DF2 calculations of a fragment or a saddle in a layer of another, made after this rule was chosen, the mean rise was 0.52 eV, and 0.80 eV by this rule, whose mean error was 0.50 eV (77% of the rises' mean size). 40% of those layers were of O, CO, Cl or F, and 75% on pure metals. A full layer can jam, since a step's products need their whole size in it, which can give a false lack of growth. Growth can be very sensitive to those sizes: making one residue 7% smaller cut one cycle's a hundredfold, and giving fragments that differ only in H their own sizes, in place of one, moved some onsets by over 200 K, in several functionals alike. The model also assumes that H crowds only H, that bare metal atoms crowd only each other, that a co-reactant's own O, N, halogen, Si, B, Al or Zn species crowd only each other (but for O beside a halide or oxide precursor), and that all the rest crowd each other. In DFT's layers those groups do crowd each other. The assumption stands in for a real layer's defects and for reactions on top of it, so the groups' amounts can add up to more than a real face holds. One further run has a single group. Where a layer was calculated in two cells, and its lone fragment binds more strongly in the wider one than in the narrower, that gain is left out, as is any smaller repulsion."}, "checks_against_measurements": ["This model missed our pass mark against published processes (70% of each outcome right, and temperatures within 50 K, better than guessing their median and 75% in order). So did an earlier version, whose cases guided its changes. It ran at its own doses, on flat faces, and is fitted to no case, but wasn't built blind to any. Growth counted, self-limited or not, at any temperature that the paper tried, unless one foreign solid stayed favoured. The figures are rev-vdW-DF2's. Its new cases are too few for a pass. Of 6 processes that grew the metal, it grew it in 3, but all of those are just old cases with one more dose. In 6 that grew an oxide or a nitride, it grew no metal, but nothing else either. For 7 precursors, its temperatures of decomposition were a mean 219 K from the published ones (42% of the absolute temperature; +162 K with its sign), or 120 K (23%; +40 K) if their carbon can become graphite, against 85 K for guessing their median. Many of the published ones are only upper bounds, and one is disputed. On the old cases, which are no test of the changes, it grew the metal in 19 of the 24 that did (RPBE in 4, and rev-vdW-DF2 in 2 if every adsorbate crowds every other), and wrongly in 3 of the 11 that didn't. It was off by 78 K (16%; +58 K) in 18 lowest reported temperatures of growth, against 47 K for guessing, and by 267 K (50%; +255 K) in 8 of decomposition, or 126 K (24%; +37 K) with graphite, against 86 K. Temperatures outside 50 to 650 °C count as those ends, and without graphite 9 of the 15 precursors didn't decompose below 650 °C. Most of the processes that grew the metal burn the ligands of Ru, Rh or Ir, and none confirms the model's growth from a chloride, or of a silicide or an aluminide.", "Against the tabulated enthalpies of 26 whole reactions of 12 precursors (halides, carbonyls and RuO₄), for each molecule of precursor, the mean absolute error was 1.57 eV (47% of the mean size) in rev-vdW-DF2, 1.59 (47%) in r²SCAN+rVV10, 1.94 (57%) in optB88-vdW and 1.76 (52%) in RPBE. Every one was too far uphill in every method, so the methods' spread doesn't show this error. VASP repeated three of them in all but RPBE, and was a further 0.05 to 0.36 eV uphill (2% to 13% of the error). In rev-vdW-DF2, 93 differences between them of over 0.3 eV (5.1 on average) were 15% off, and 95% had the right sign. So rev-vdW-DF2 missed our pass mark (0.5 eV and 15%). For 3 that burn two precursors' ligands, the mean absolute error was 5.53 eV (8.9% of the mean size) in rev-vdW-DF2, 4.46 (7.1%) in r²SCAN+rVV10, 5.67 (9.1%) in optB88-vdW and 4.88 (7.8%) in RPBE. So rev-vdW-DF2 missed our pass mark (the same).", "Against 15 barriers of small molecules on Ru, Rh, Ir and NiAl, derived from measurements (three are those of functionals that match molecular beams, one of them RPBE), the mean absolute error was 0.41 eV (46% of the mean size) in rev-vdW-DF2, 0.50 (55%) in r²SCAN+rVV10, 0.35 (39%) in optB88-vdW and 0.16 (18%) in RPBE. On average rev-vdW-DF2 put the 7 from the gas 0.56 eV (77%) too low, the 5 splittings on the surface 0.29 eV (31%) too low and the 3 recombinations 0.28 eV (22%) too high. In rev-vdW-DF2, 29 differences between them of over 0.2 eV (0.87 on average) were 58% off, and 86% had the right sign. So rev-vdW-DF2 missed our pass mark (0.2 eV and 25%, with differences under 50% off and 85% right in sign). RPBE met it. Trends between faces are barely tested. No measured case had a halogen, a precursor or a large ligand, or was on Mo or a silicide.", "Against 9 binding energies of H, O and small molecules on Ru, Rh and Ir, derived from measurements, the mean absolute error was 0.33 eV (29% of the mean size) in rev-vdW-DF2, 0.49 (43%) in r²SCAN+rVV10, 0.33 (29%) in optB88-vdW and 0.29 (25%) in RPBE. In rev-vdW-DF2, all of them were too strong. RPBE's error is mostly that of NH₃ and two alkanes, which it binds too weakly or not at all. In rev-vdW-DF2, 7 differences between them of over 0.2 eV (0.61 on average) were 25% off, and 100% had the right sign. So rev-vdW-DF2 missed our pass mark (0.2 eV and 25%, with differences under 50% off and 85% right in sign). Trends between faces are barely tested. No measured case had a halogen, a precursor or a large ligand, or was on Mo or a compound."], "this_network": {"fragments": 62, "steps": {"with a saddle": 73, "with no saddle on their lowest proposed path": 5, "with an estimated top": 2, "dropped, since a fragment of theirs falls apart by itself": 1}, "layers": 10}, "how_steps_are_given": "Each functional's list is the reaction energy and the barrier (electronic, in eV), and log10 of the rate constant per second at 200, 300 and 400 °C. All are for the bare face, and count from reactants that lie apart, so crowding changes them. A rate is the constant times each reactant's coverage, and a landing's is for one site at its dose's pressure. The bonds and the prefactor are rev-vdW-DF2's, and the prefactor goes with the electronic barrier at 300 °C. The lists of fastest steps rank only scissions, chosen transfers and desorption, and not additions or most other reverse steps, which may be faster.", "cycle": {"simulation": "rev-vdW-DF2's at 400 °C", "outcome": "self-limited growth, with solid C favoured", "its last cycle's balance for each Co atom, to two figures, without traces but with side reactions, which an endless supply of gas can make huge": "Co(EtCp)2(g) + 2 AlI3(g) + 10 H2(g) → CoAl(s) + 0.96 AlI(g) + 4.5 C2H4(g) + 2.3 I2(g) + 5.1 CH4(g) + 0.22 I(g)", "doubt": "For its gases to leave at 400 °C, the model's crowding has to weaken their binding: I2's by at least 2.1 eV and I's by at least 1.3 eV. On a real face they may stay, or react in another way.", "route": "One closed route along that cycle's net flows, for one unit of CoAl. Others run beside it, so its net reaction needn't be the balance.", "net": {"reaction": "Co(EtCp)2(g) + AlI3(g) + 5 H2(g) → CoAl(s) + 7 C2H4(g) + 3/2 I2(g)", "electronic energy, and free energy at 200, 300 and 400 °C with each gas at 1 bar, in eV": {"rev-vdW-DF2": [3.48, 2.16, 1.79, 1.44], "r²SCAN+rVV10": [3.92, 2.6, 2.23, 1.88], "optB88-vdW": [3.38, 2.07, 1.69, 1.34], "RPBE": [2.09, 0.78, 0.4, 0.05]}, "agreement": "The functionals agree on the sign at 300 °C, where they differ by up to 1.83 eV, or 120% of its mean size.", "by_other_methods": {"about": "Enthalpy at 298 K, partly from measurement. The gases and the solid's free atoms are in each method, in Gaussians, with rev-vdW-DF2's vibrations. The atoms condense by their elements' measured enthalpies of sublimation (CRC Handbook, 2000), and a compound forms from its elements in rev-vdW-DF2. It has no spin–orbit coupling, whose lowering of a heavy atom would put deposition further downhill. No rate or simulation uses it. Against the tabulated enthalpies of 12 reductions of gaseous halides and oxides by H₂, the mean absolute error was 0.46 eV (20% of the mean size) in ωB97M-V, 0.55 (23%) in ωB97M(2) and 0.35 (15%) in CCSD(T). So ωB97M-V missed our pass mark (0.5 eV and 15%). On the 26 reactions by which the slabs' methods were checked, the mean absolute error was 0.72 eV (21% of the mean size) in ωB97M-V, 0.85 (25%) in ωB97M(2) and 0.32 (9.4%) in CCSD(T). On the 3 that burn ligands, the mean absolute error was 1.68 eV (2.7% of the mean size) in ωB97M-V, 1.68 (2.7%) in ωB97M(2) and 0.32 (2.1%) in CCSD(T) (on the 1 that gave a value). No scored case had Rh or Ir. The double hybrid ωB97M(2) can break down on Ni and Co complexes: it gives 4.0 eV for Ni(CO)4 → Ni + 4 CO, over twice CCSD(T)'s 1.9. No scored case had Co.", "enthalpy_at_25_°C_eV": {"ωB97M-V": 3.33, "ωB97M(2)": 5.32}}}, "doses": [{"dose": "Co(EtCp)2", "sum": "Co(EtCp)2(g) + Al* + 2 C* → CoAl(s) + 2 CCHCHCC* + 3/2 CCHCC* + 25/4 H2(g)", "steps": [{"step": "Co(EtCp)2(g) → Co(EtCp)2*", "rev-vdW-DF2": [-1.73, 0.0, 3.7, 3.7, 3.6], "r²SCAN+rVV10": [-1.8, 0.0, 3.7, 3.7, 3.6], "optB88-vdW": [-1.65, 0.0, 3.7, 3.7, 3.6], "RPBE": [0.12, 0.12, -4.4, -4.1, -3.8]}, {"step": "Co(EtCp)2* → Co(cyclo[C(CHCH3)CHCHCHCH])(EtCp)* + H*", "rev-vdW-DF2": [-0.79, 0.62, 7.2, 8.3, 9.0], "r²SCAN+rVV10": [-0.93, 0.66, 6.8, 7.9, 8.7], "optB88-vdW": [-0.49, 0.67, 6.7, 7.9, 8.7], "RPBE": [0.36, 0.77, 5.7, 7.0, 7.9], "bonds_at_the_saddle": "C–H 1.44 Å", "log10_prefactor": 13.8}, {"step": "Co(cyclo[C(CHCH3)CHCHCHCH])(EtCp)* → Co(EtCp)* + cyclo[C(CHCH3)CHCHCHCH]*", "note": "Its lowest proposed path had no saddle. Any further barrier is the height of a pose on that path over the lowest one.", "rev-vdW-DF2": [-1.03, 0.18, 10.9, 11.3, 11.7], "r²SCAN+rVV10": [-1.05, 11.2, 11.6, 11.9], "optB88-vdW": [-1.26, 0.08, 12.0, 12.2, 12.4], "RPBE": [-1.84, 0.0, 13.0, 13.1, 13.1], "log10_prefactor": 12.9}, {"step": "Co(EtCp)* → Co(cyclo[C(CHCH3)CHCHCHCH])* + H*", "rev-vdW-DF2": [-0.25, 0.68, 7.2, 8.2, 8.9], "r²SCAN+rVV10": [0.74, 6.5, 7.6, 8.4], "optB88-vdW": [0.0, 0.72, 6.8, 7.8, 8.6], "RPBE": [0.31, 0.89, 5.0, 6.3, 7.3], "bonds_at_the_saddle": "C–H 1.75 Å", "log10_prefactor": 14.1}, {"step": "Co(cyclo[C(CHCH3)CHCHCHCH])* → Co* + cyclo[C(CHCH3)CHCHCHCH]*", "rev-vdW-DF2": [0.5, 0.93, 3.3, 5.0, 6.2], "r²SCAN+rVV10": [-0.1, 2.2, 3.8], "optB88-vdW": [0.44, 0.88, 3.9, 5.5, 6.6], "RPBE": [1.03, 2.3, 4.2, 5.5], "bonds_at_the_saddle": "Co–C 2.36 Å", "log10_prefactor": 13.2}, {"step": "cyclo[C(CHCH3)CHCHCHCH]* → cyclo[C(CHCH2)CHCHCHCH]* + H*", "times": "2", "rev-vdW-DF2": [-0.58, 0.26, 10.9, 11.1, 11.3], "r²SCAN+rVV10": [-0.69, 0.18, 11.7, 11.8, 11.9], "optB88-vdW": [0.41, 9.3, 9.8, 10.2], "RPBE": [-0.26, 0.55, 7.8, 8.5, 9.1], "bonds_at_the_saddle": "C–H 1.43 Å", "log10_prefactor": 13.4}, {"step": "cyclo[C(CHCH2)CHCHCHCH]* → cyclo[C(CHCH)CHCHCHCH]* + H*", "times": "2", "rev-vdW-DF2": [-0.23, 0.35, 11.1, 11.5, 11.8], "r²SCAN+rVV10": [-0.23, 0.35, 11.0, 11.4, 11.7], "optB88-vdW": [-0.13, 0.47, 9.7, 10.4, 10.8], "RPBE": [9.9, 10.5, 10.9], "bonds_at_the_saddle": "C–H 1.68 Å", "log10_prefactor": 14.5}, {"step": "cyclo[C(CHCH)CHCHCHCH]* → cyclo[C(CCH)CHCHCHCH]* + H*", "times": "2", "rev-vdW-DF2": [-0.34, 0.7, 6.9, 8.0, 8.8], "r²SCAN+rVV10": [-0.56, 0.59, 8.1, 9.0, 9.6], "optB88-vdW": [-0.25, 0.78, 6.0, 7.2, 8.1], "RPBE": [-0.24, 0.8, 5.8, 7.1, 8.0], "bonds_at_the_saddle": "C–H 1.54 Å", "log10_prefactor": 14.1}, {"step": "cyclo[C(CCH)CHCHCHCH]* → cyclo[C(CCH)CCHCHCH]* + H*", "times": "2", "rev-vdW-DF2": [0.04, 0.67, 7.5, 8.6, 9.4], "r²SCAN+rVV10": [0.1, 0.78, 6.4, 7.7, 8.6], "optB88-vdW": [-0.01, 0.63, 8.0, 9.0, 9.7], "RPBE": [-0.07, 0.57, 8.6, 9.5, 10.1], "bonds_at_the_saddle": "C–H 1.68 Å", "log10_prefactor": 14.5}, {"step": "cyclo[C(CCH)CCHCHCH]* → cyclo[C(CC)CCHCHCH]* + H*", "times": "2", "rev-vdW-DF2": [0.17, 1.06, 3.4, 5.2, 6.5], "r²SCAN+rVV10": [0.13, 1.08, 3.2, 5.0, 6.3], "optB88-vdW": [0.18, 1.08, 3.2, 5.0, 6.3], "RPBE": [0.23, 1.13, 2.7, 4.6, 6.0], "bonds_at_the_saddle": "C–H 1.56 Å", "log10_prefactor": 14.5}, {"step": "cyclo[C(CC)CCHCHCH]* → CCHCHCHCCC*", "times": "2", "rev-vdW-DF2": [0.21, 0.87, 4.8, 6.4, 7.5], "r²SCAN+rVV10": [0.2, 0.93, 4.2, 5.9, 7.0], "optB88-vdW": [0.2, 0.84, 5.0, 6.6, 7.6], "RPBE": [0.2, 0.81, 5.4, 6.8, 7.9], "bonds_at_the_saddle": "C–C 2.18 Å", "log10_prefactor": 14.0}, {"step": "CCHCHCHCCC* → CCHCHCHC* + C2*", "times": "2", "rev-vdW-DF2": [-0.69, 0.33, 9.8, 10.3, 10.7], "r²SCAN+rVV10": [-0.68, 0.27, 10.3, 10.8, 11.1], "optB88-vdW": [-0.75, 0.34, 9.6, 10.2, 10.6], "RPBE": [-0.79, 0.36, 9.4, 10.0, 10.5], "bonds_at_the_saddle": "C–C 1.86 Å", "log10_prefactor": 13.2}, {"step": "CCHCHCHC* → CCHCHCC* + H*", "times": "2", "rev-vdW-DF2": [0.36, 1.83, -4.7, -1.6, 0.6], "r²SCAN+rVV10": [0.25, 1.78, -4.2, -1.1, 1.0], "optB88-vdW": [0.44, 1.93, -5.7, -2.4, -0.1], "RPBE": [0.56, 2.08, -7.3, -3.7, -1.2], "bonds_at_the_saddle": "C–H 1.55 Å", "log10_prefactor": 14.5}, {"step": "2 C* → C2*", "rev-vdW-DF2": [0.5, 1.68, -4.3, -1.2, 1.0], "r²SCAN+rVV10": [0.77, 1.94, -7.0, -3.5, -1.0], "optB88-vdW": [0.38, 1.67, -4.2, -1.1, 1.1], "RPBE": [0.2, 1.73, -4.9, -1.7, 0.6], "bonds_at_the_saddle": "C–C 2.00 Å", "log10_prefactor": 13.6}, {"step": "C2* + H* → CHC*", "times": "3/2", "rev-vdW-DF2": [-0.28, 1.02, 2.3, 4.2, 5.5], "r²SCAN+rVV10": [-0.32, 1.02, 2.3, 4.2, 5.5], "optB88-vdW": [-0.27, 1.06, 1.8, 3.8, 5.2], "RPBE": [-0.35, 0.99, 2.5, 4.4, 5.7], "bonds_at_the_saddle": "C–H 1.62 Å", "log10_prefactor": 13.1}, {"step": "CHC* + C2* → CCHCC*", "times": "3/2", "rev-vdW-DF2": [-0.45, 0.74, 4.9, 6.3, 7.3], "r²SCAN+rVV10": [-0.42, 0.66, 5.7, 6.9, 7.8], "optB88-vdW": [-0.37, 0.85, 3.7, 5.3, 6.4], "RPBE": [-0.64, 0.68, 5.6, 6.8, 7.7], "bonds_at_the_saddle": "C–C 2.13 Å", "log10_prefactor": 12.8}, {"step": "2 H* → H2*, with no saddle by assumption", "times": "25/4", "note": "Many starts of H2* fell apart as they relaxed on the learned potential PET-MAD, so the simulation lets it split and rejoin with no saddle, beside any path that has one. DFT didn't test that.", "reaction_energy_eV": {"rev-vdW-DF2": 1.43, "r²SCAN+rVV10": 1.67, "optB88-vdW": 1.3, "RPBE": 1.2}}, {"step": "H2* → H2(g)", "times": "25/4", "rev-vdW-DF2": [0.04, 0.04, 11.6, 11.5, 11.4], "r²SCAN+rVV10": [0.04, 0.04, 11.7, 11.6, 11.5], "optB88-vdW": [0.05, 0.05, 11.5, 11.4, 11.3], "RPBE": [0.0, 0.0, 12.1, 11.9, 11.8], "log10_prefactor": 11.9}, {"step": "Co* → Co(s)", "note": "r²SCAN+rVV10's energy is left out, since the adatom's borrowed change with spin wouldn't cancel against the solid's own. That functional's simulation still uses it.", "reaction_energy_eV": {"rev-vdW-DF2": -0.96, "optB88-vdW": -0.91, "RPBE": -0.7}}, {"step": "Co(s) + Al* → CoAl(s)", "reaction_energy_eV": {"rev-vdW-DF2": -0.65, "r²SCAN+rVV10": -0.53, "optB88-vdW": -0.62, "RPBE": -0.77}}]}, {"dose": "AlI3", "sum": "AlI3(g) → Al* + 3/2 I2(g)", "steps": [{"step": "AlI3(g) → AlI3*", "rev-vdW-DF2": [-3.56, 0.0, 4.6, 4.6, 4.5], "r²SCAN+rVV10": [-3.9, 0.0, 4.4, 4.6, 4.5], "optB88-vdW": [-3.36, 0.0, 4.6, 4.6, 4.5], "RPBE": [-2.09, 0.0, 4.6, 4.6, 4.5]}, {"step": "AlI3* → AlI* + 2 I*, with no saddle by assumption", "note": "Many starts of AlI3* fell apart as they relaxed on the learned potential PET-MAD, so the simulation lets it split and rejoin with no saddle, beside any path that has one. DFT didn't test that.", "reaction_energy_eV": {"rev-vdW-DF2": -0.66, "r²SCAN+rVV10": -0.79, "optB88-vdW": -0.67, "RPBE": -0.8}}, {"step": "AlI* → Al* + I*", "rev-vdW-DF2": [0.39, 8.2, 8.9, 9.4], "r²SCAN+rVV10": [-0.18, 0.5, 7.0, 7.9, 8.6], "optB88-vdW": [-0.06, 0.44, 7.6, 8.4, 9.0], "RPBE": [0.27, 0.79, 3.9, 5.3, 6.4], "bonds_at_the_saddle": "Al–I 3.96 Å", "log10_prefactor": 12.3}, {"step": "2 I* → I2(g)", "times": "3/2", "note": "No minimum was found for I2*, whose pieces stand for it.", "rev-vdW-DF2": [4.36, 4.36, -30.1, -22.2, -16.6], "r²SCAN+rVV10": [4.88, 4.88, -35.6, -26.7, -20.4], "optB88-vdW": [4.25, 4.25, -28.9, -21.2, -15.7], "RPBE": [3.38, 3.38, -19.7, -13.5, -9.3], "log10_prefactor": 16.2}]}, {"dose": "H2", "sum": "2 CCHCHCC* + 3/2 CCHCC* + 45/4 H2(g) → 7 C2H4(g) + 2 C*", "steps": [{"step": "CCHCHCC* → CHCHCC* + C*", "times": "2", "rev-vdW-DF2": [0.51, 1.64, -4.9, -1.9, 0.1], "r²SCAN+rVV10": [0.36, 1.57, -4.2, -1.3, 0.7], "optB88-vdW": [0.54, 1.69, -5.4, -2.4, -0.2], "RPBE": [0.81, 1.89, -7.6, -4.2, -1.8], "bonds_at_the_saddle": "C–C 1.96 Å", "log10_prefactor": 12.5}, {"step": "CHCHCC* → CCHCC* + H*", "times": "2", "rev-vdW-DF2": [-0.14, 0.55, 9.1, 9.9, 10.5], "r²SCAN+rVV10": [-0.21, 0.56, 9.0, 9.8, 10.4], "optB88-vdW": [-0.07, 0.63, 8.2, 9.1, 9.8], "RPBE": [-0.07, 0.63, 8.2, 9.1, 9.8], "bonds_at_the_saddle": "C–H 1.60 Å", "log10_prefactor": 14.7}, {"step": "CCHCC* → CHC* + C2*", "times": "7/2", "rev-vdW-DF2": [0.45, 1.19, 0.2, 2.3, 3.8], "r²SCAN+rVV10": [0.42, 1.09, 1.2, 3.2, 4.5], "optB88-vdW": [0.37, 1.22, -0.2, 2.0, 3.6], "RPBE": [0.64, 1.32, -1.2, 1.2, 2.8], "bonds_at_the_saddle": "C–C 2.13 Å", "log10_prefactor": 12.7}, {"step": "H2(g) → H2*", "times": "45/4", "rev-vdW-DF2": [-0.04, 0.0, 5.8, 5.7, 5.7], "r²SCAN+rVV10": [-0.04, 0.0, 5.8, 5.7, 5.7], "optB88-vdW": [-0.05, 0.0, 5.8, 5.7, 5.7], "RPBE": [0.0, 0.0, 5.8, 5.7, 5.7]}, {"step": "H2* → 2 H*, with no saddle by assumption", "times": "45/4", "note": "Many starts of H2* fell apart as they relaxed on the learned potential PET-MAD, so the simulation lets it split and rejoin with no saddle, beside any path that has one. DFT didn't test that.", "reaction_energy_eV": {"rev-vdW-DF2": -1.43, "r²SCAN+rVV10": -1.67, "optB88-vdW": -1.3, "RPBE": -1.2}}, {"step": "C2* + H* → CHC*", "times": "7/2", "values": "as above"}, {"step": "CHC* + H* → CH2C*", "times": "7", "rev-vdW-DF2": [0.02, 0.92, 3.8, 5.5, 6.7], "r²SCAN+rVV10": [0.06, 0.96, 3.3, 5.1, 6.4], "optB88-vdW": [0.0, 0.95, 3.4, 5.2, 6.5], "RPBE": [-0.16, 0.81, 4.9, 6.4, 7.5], "bonds_at_the_saddle": "C–H 1.48 Å", "log10_prefactor": 13.6}, {"step": "CH2C* + H* → CH2CH*", "times": "7", "rev-vdW-DF2": [0.51, 0.88, 3.4, 5.1, 6.2], "r²SCAN+rVV10": [0.62, 1.01, 2.1, 4.0, 5.3], "optB88-vdW": [0.47, 0.86, 3.6, 5.2, 6.4], "RPBE": [0.91, 3.1, 4.8, 6.0], "bonds_at_the_saddle": "C–H 1.58 Å", "log10_prefactor": 12.8}, {"step": "CH2CH* + H* → C2H4*", "times": "7", "rev-vdW-DF2": [0.2, 0.5, 7.4, 8.4, 9.1], "r²SCAN+rVV10": [0.22, 0.52, 7.3, 8.3, 9.0], "optB88-vdW": [0.18, 0.52, 7.3, 8.3, 9.0], "RPBE": [0.16, 0.51, 7.4, 8.3, 9.0], "bonds_at_the_saddle": "C–H 1.70 Å", "log10_prefactor": 12.8}, {"step": "C2H4* → C2H4(g)", "times": "7", "rev-vdW-DF2": [1.4, 1.4, 2.4, 5.0, 6.7], "r²SCAN+rVV10": [1.69, 1.69, -0.7, 2.4, 4.5], "optB88-vdW": [4.0, 6.3, 7.8], "RPBE": [0.61, 0.61, 10.8, 11.9, 12.6], "log10_prefactor": 17.2}]}]}, "competing_reactions": {"fastest_steps_of_each_reactant_and_ligand": {"Co(EtCp)2*": [{"step": "Co(EtCp)2* → Co(cyclo[C(CHCH3)CHCHCHCH])(EtCp)* + H*", "values": "as above"}, {"step": "Co(EtCp)2* → Co(EtCp)2(g)", "rev-vdW-DF2": [1.73, 1.73, 1.4, 4.5, 6.7], "r²SCAN+rVV10": [1.8, 1.8, 0.6, 3.9, 6.2], "optB88-vdW": [1.65, 1.65, 2.2, 5.2, 7.3], "RPBE": [-0.12, 0.0, 13.0, 13.1, 13.1], "log10_prefactor": 19.8}, {"step": "Co(EtCp)2* → Co(EtCp)* + (EtCp)*", "note": "Its top is the highest of several saddles.", "rev-vdW-DF2": [-1.36, 1.4, 3.4, 4.8], "r²SCAN+rVV10": [-1.32, 1.32, -0.3, 2.0, 3.7], "optB88-vdW": [-1.38, 1.13, 1.8, 3.7, 5.1], "RPBE": [-1.24, 1.05, 2.5, 4.4, 5.7], "bonds_at_the_saddle": "Co–C 2.04 Å", "log10_prefactor": 13.6}], "AlI3*": [{"step": "AlI3* → AlI* + 2 I*, with no saddle by assumption", "values": "as above"}, {"step": "AlI3* → AlI2* + I*", "rev-vdW-DF2": [-0.5, 0.13, 11.1, 11.3, 11.5], "r²SCAN+rVV10": [-0.61, 0.19, 10.4, 10.7, 11.0], "optB88-vdW": [-0.5, 0.08, 11.5, 11.7, 11.8], "RPBE": [-0.59, 0.11, 11.2, 11.4, 11.6], "bonds_at_the_saddle": "Al–I 3.51 Å", "log10_prefactor": 12.4}, {"step": "AlI3* → AlI3(g)", "rev-vdW-DF2": [3.56, 3.56, -19.5, -13.1, -8.7], "r²SCAN+rVV10": [3.9, 3.9, -23.2, -16.2, -11.2], "optB88-vdW": [3.36, 3.36, -17.4, -11.4, -7.2], "RPBE": [2.09, 2.09, -3.9, -0.3, 2.3], "log10_prefactor": 18.1}], "H2*": [{"step": "H2* → H2(g)", "values": "as above"}, {"step": "H2* → 2 H*", "rev-vdW-DF2": [-1.43, 0.07, 10.5, 10.5, 10.6], "r²SCAN+rVV10": [-1.67, 0.01, 11.1, 11.1, 11.1], "optB88-vdW": [-1.3, 0.08, 10.3, 10.4, 10.5], "RPBE": [-1.2, 9.6, 9.8, 10.0], "bonds_at_the_saddle": "H–H 0.76 Å", "log10_prefactor": 11.1}], "(EtCp)*": [{"step": "(EtCp)* → cyclo[C(CHCH3)CHCHCHCH]* + H*", "rev-vdW-DF2": [0.25, 11.1, 11.3, 11.5], "r²SCAN+rVV10": [-0.66, 12.2, 12.2, 12.2], "optB88-vdW": [-0.36, 0.34, 10.2, 10.6, 10.8], "RPBE": [-0.24, 0.49, 8.6, 9.2, 9.7], "bonds_at_the_saddle": "C–H 1.46 Å", "log10_prefactor": 13.5}]}, "the_precursor_alone": {"about": "One dose and purge of the precursor on the clean face at 400 °C, in rev-vdW-DF2's simulation.", "gases_given_off_less_taken_up_per_nm2": {"H2(g)": 9.9, "Co(EtCp)2(g)": -1.6}, "left_on_each_nm2": {"CCHCHCC*": 2.3, "CCHCC*": 1.6, "CCHCHCHC*": 0.94, "Co*": 0.28}, "one_of_its_routes": "Co(EtCp)2(g) → Co(s) + 2 CCHCHCHC* + CCHCC* + 11/2 H2(g)", "steps": [{"step": "Co(EtCp)2(g) → Co(EtCp)2*", "values": "as above"}, {"step": "Co(EtCp)2* → Co(cyclo[C(CHCH3)CHCHCHCH])(EtCp)* + H*", "values": "as above"}, {"step": "Co(cyclo[C(CHCH3)CHCHCHCH])(EtCp)* → Co(EtCp)* + cyclo[C(CHCH3)CHCHCHCH]*", "values": "as above"}, {"step": "Co(EtCp)* → Co(cyclo[C(CHCH3)CHCHCHCH])* + H*", "values": "as above"}, {"step": "Co(cyclo[C(CHCH3)CHCHCHCH])* → Co* + cyclo[C(CHCH3)CHCHCHCH]*", "values": "as above"}, {"step": "cyclo[C(CHCH3)CHCHCHCH]* → cyclo[C(CHCH2)CHCHCHCH]* + H*", "times": "2", "values": "as above"}, {"step": "cyclo[C(CHCH2)CHCHCHCH]* → cyclo[C(CHCH)CHCHCHCH]* + H*", "times": "2", "values": "as above"}, {"step": "cyclo[C(CHCH)CHCHCHCH]* → cyclo[C(CCH)CHCHCHCH]* + H*", "times": "2", "values": "as above"}, {"step": "cyclo[C(CCH)CHCHCHCH]* → cyclo[C(CCH)CCHCHCH]* + H*", "times": "2", "values": "as above"}, {"step": "cyclo[C(CCH)CCHCHCH]* → cyclo[C(CC)CCHCHCH]* + H*", "times": "2", "values": "as above"}, {"step": "cyclo[C(CC)CCHCHCH]* → CCHCHCHCCC*", "times": "2", "values": "as above"}, {"step": "CCHCHCHCCC* → CCHCHCHC* + C2*", "times": "2", "values": "as above"}, {"step": "C2* + H* → CHC*", "values": "as above"}, {"step": "CHC* + C2* → CCHCC*", "values": "as above"}, {"step": "2 H* → H2*, with no saddle by assumption", "times": "11/2", "values": "as above"}, {"step": "H2* → H2(g)", "times": "11/2", "values": "as above"}, {"step": "Co* → Co(s)", "values": "as above"}]}, "by_thermodynamics": {"about": "Each reactant's most favourable overall reaction by itself or with the film, whatever its rate, among the calculated solids and this network's gases, by rev-vdW-DF2's free energy at 300 °C.", "Co(EtCp)2": {"reaction": "Co(EtCp)2(g) → Co(s) + 19/2 C(s) + 9/2 CH4(g)", "electronic energy, and free energy at 200, 300 and 400 °C with each gas at 1 bar, in eV": {"rev-vdW-DF2": [-5.18, -7.31, -7.7, -8.08], "r²SCAN+rVV10": [-5.29, -7.42, -7.81, -8.19], "optB88-vdW": [-5.34, -7.47, -7.86, -8.23], "RPBE": [-4.39, -6.52, -6.92, -7.29]}, "agreement": "The functionals agree on the sign at 300 °C, where they differ by up to 0.94 eV, or 12% of its mean size."}, "AlI3": "none", "H2": "none"}, "decomposition_in_the_gas": {"method": "Single points in Gaussian bases in our DFT code, on PBE0-D3(BJ) structures, for the single steps that a search with the learned potential OrbMol-v2 found likeliest. Saddles have transition-state theory's rates, and bonds that break without one a ceiling, from rejoining at every collision. The rates are for 10 Pa of the vapour in 100 Pa of N2, and are forward ones alone, so less is lost where the products rejoin. Surfaces, chains and routes of several steps aren't counted, and can be far faster. Against 5 measured rates of silanes' and aluminium alkyls' eliminations at high pressure, the rates were off by a mean factor of 18.1 in ωB97M-V, 19.8 in PBE0-D3(BJ) and 86.0 in r²SCAN-D4. As free-energy barriers, in ωB97M-V, 8 differences between them of over 0.2 eV (0.68 on average) were 29% off, and 100% had the right sign. So ωB97M-V missed our pass mark (tenfold, with differences under 50% off and 85% right in sign). No transition metal's rate was checked, nor the slowing at low pressure. These rates aren't in the simulation.", "Co(EtCp)2": {"fastest_at_400_°C": "Co(EtCp)2 → Co(cyclo[C(CH2)CHCHCHCH])(EtCp) + CH3", "doubts": ["Some of these results are doubtful; see the notes after them."], "log10 of a ceiling on the calculated channels' forward rate per second at 200, 300 and 400 °C": {"ωB97M-V": [-14.2, -8.6, -4.6], "PBE0-D3(BJ)": [-12.2, -7.0, -3.3], "r²SCAN-D4": [-6.2, -2.0, 0.9], "ωB97M(2)": [-1.8, 1.6, 4.0]}, "notes_on_the_results": {"doubts": ["The energy of Co(EtCp)2 → Co(cyclo[C(CH2)CHCHCHCH])(EtCp) + CH3 by ωB97M(2) lies 40 kJ/mol outside the other functionals' 238 to 310 (all electronic). Either side may be wrong."]}}, "AlI3": {"fastest_at_400_°C": "AlI3 → AlI2 + I", "log10 of a ceiling on the calculated channels' forward rate per second at 200, 300 and 400 °C": {"ωB97M-V": [-21.0, -15.3, -11.3], "PBE0-D3(BJ)": [-20.9, -15.2, -11.2], "r²SCAN-D4": [-20.4, -14.8, -10.9], "ωB97M(2)": [-22.0, -16.1, -12.0], "CCSD(T)": [-21.9, -16.1, -12.0]}, "notes_on_the_results": {"doubts": ["The splitting of Al2I6 isn't counted as decomposition. In ωB97M-V, 14.1% of the formula units in 10 Pa are single AlI3 at 100 °C, and 100% at 400 °C. The total lacks their reactions with each other, and the oligomers' own channels."]}}, "H2": {"fastest_at_400_°C": "H2 → 2 H", "log10 of a ceiling on the calculated channels' forward rate per second at 200, 300 and 400 °C": {"ωB97M-V": [-39.8, -31.6, -25.8], "PBE0-D3(BJ)": [-38.0, -30.1, -24.5], "r²SCAN-D4": [-39.4, -31.3, -25.6], "ωB97M(2)": [-39.8, -31.6, -25.8], "CCSD(T)": [-40.2, -31.9, -26.1]}}}}, "simulated_growth": {"about": "Simulated every 25 °C. Growth is the metal's atoms a nm² in the last cycle, and counts from 0.15. It's unlimited, as in chemical vapour deposition, if it's over 30 or if a dose of the precursor by itself still deposits over a quarter as much after 200 to 1,900 s of it, on the shared steps, which lack any traps or routes that this cycle's add. That deposit may then still be changing, by tenfold or more. What one reactant deposits otherwise is named at about that share, and etching is a net loss of the metal. Such rates assume an endless supply of gas. Self-limited growth needn't be saturated, since the cycle may clear the residues that stop a reactant by itself. A window is where growth is self-limited, the metal's share of the deposit is within 9 at.% of the film's, the precursor doesn't go on depositing with its residues, and no foreign solid is named. One is named only if it's favoured at the end of every dose (in unlimited growth, of the precursor's), among the elements and the incomplete set of compounds, nearly all binary, that were calculated. The face also has to hold over one atom a nm² of each of its foreign elements, even if only in whole ligands, so a solid may be favoured within a window too. Of several, the one that gains most for each of its atoms is named, though another may be more stable. Wherever growth passed those tests as self-limited, up to five cycles were also run with the precursor's dose 100 times as long, and likewise with that of any co-reactant with Al or Zn. The precursor's part of a deposit is its metal, and that co-reactant's is all the rest. Unless that part was then under 4.5 atoms a nm², or under 7.5 times the usual growth, whole runs followed with the dose 10 and 100 times as long, and one that swings gives its mean. A rise from one length to the next is steep if each usual dose's length adds over 0.15 atoms a nm², and over a quarter of the usual growth. Growth doesn't count as self-limited where that part passes 45 atoms a nm² (80 for the precursor on a metal, with a co-reactant of Si or B, or with one of Al or Zn where the precursor alone deposits under 0.15) with or after a steep rise, even if it then levels off. Where the hundredfold dose gave under 45, but over 13.5 and over 22.5 times the usual growth, a dose 1,000 times as long was run too, which counts only if its own rise is steep. All those runs start from the clean face, which a longer dose can poison sooner, so a rise can be missed. The amounts are given up to 400 °C, and not for the further runs. All four functionals put every checked deposition from a halide, a carbonyl or RuO4 too far uphill, by about half of its enthalpy's mean size, so a lack of growth, or etching, may be false even where they agree.", "doubt": "The precursor's carbon has no sink in the model's main runs, so any that stays shuts the face, and limits the growth by assumption. A lack of deposition by the precursor alone, or a window's upper end, is therefore no sign that it's stable. In the other limit, if its carbon can also become graphite with no barrier, which may be too easy, the precursor alone first goes on depositing at 550 °C in rev-vdW-DF2. Only bare C atoms and chains become graphite, so any other fragments can jam the face, and delay that by over 100 K.", "rev-vdW-DF2": {"outcomes": {"50 to 350 °C": "no growth of CoAl", "375 to 475 °C": "self-limited growth, with solid C favoured", "500 to 650 °C": "self-limited growth"}, "°C": [100, 150, 200, 250, 300, 350, 400], "Co in a cycle": [0, 0, 0, 0, 0, 0.046, 0.49], "Al in a cycle": [0, 0, 0, 0, 0, 0.046, 0.49], "Co from the precursor alone, with no sink for its carbon": [0, 0, 0, 0, 0, 0, 0], "Co from the precursor alone, if its residues can form solids, and its carbon graphite, with no barrier": [0, 0, 0, 0, 0, 0, 0], "still_changing_in_the_last_cycle": "150 °C", "C left in broken ligands by its first dose": [18, 23, 23, 23, 23, 23, 22], "at_350_°C_where_the_cycles_give_no_growth": {"left_on_each_nm2": {"I*": 4.3, "CCHCHCC*": 3.5, "Al*": 1.3, "CCHCHCHC*": 0.97}, "most_limiting_step": "CCHCHCC* → CHCHCC* + C*, in the dose and purge of H2. Its barrier on the bare face is 1.64 eV. Made ten times faster both ways, it raises the growth a few cycles later from 0.046 to 0.18, the most of 25 tried that pile up no residue. Over the last 20 of 200 more cycles the mean growth is 0.19 with that haste, and 0.046 without."}}, "r²SCAN+rVV10": {"°C": [100, 150, 200, 250, 300, 350, 400], "Co in a cycle": [0.0061, 0, 0, 0, 0, 0.16, 0.62], "Al in a cycle": [0.006, 0, 0, 0, 0, 0.034, 0.22], "Co from the precursor alone, with no sink for its carbon": [0, 0, 0, 0, 0, 0, 0], "Co from the precursor alone, if its residues can form solids, and its carbon graphite, with no barrier": [0, 0.011, 0, 0, 0, 0, 0], "C left in broken ligands by its first dose": [17, 19, 22, 23, 23, 23, 22], "at_325_°C_where_the_cycles_give_no_growth": {"left_on_each_nm2": {"I*": 4.4, "CCHCHCC*": 2.5, "CCHCHCHC*": 1.6, "H*": 1.1}, "most_limiting_step": "C2H2* → 2 CH*, in the dose and purge of H2. Its barrier on the bare face is 1.71 eV. Made ten times faster both ways, it raises the growth a few cycles later from 0.046 to 0.075, the most of 18 tried that pile up no residue. Over the last 20 of 200 more cycles the mean growth is 0.075 with that haste, and 0.046 without."}}, "optB88-vdW": {"outcomes": {"50 to 350 °C": "no growth of CoAl", "375 °C": "no growth of CoAl, with solid C favoured", "400 to 475 °C": "self-limited growth, with solid C favoured", "500 to 575 °C": "self-limited growth", "600 °C": "self-limited growth, off the film's composition", "625 °C": "no growth of CoAl", "650 °C": "etching"}, "°C": [100, 150, 200, 250, 300, 350, 400], "Co in a cycle": [0, 0, 0, 0, 0, 0.0075, 0.3], "Al in a cycle": [0, 0, 0, 0, 0, 0.0075, 0.3], "Co from the precursor alone, with no sink for its carbon": [0, 0, 0, 0, 0, 0, 0], "Co from the precursor alone, if its residues can form solids, and its carbon graphite, with no barrier": [0, 0, 0, 0, 0, 0, 0], "still_changing_in_the_last_cycle": "250 °C", "C left in broken ligands by its first dose": [18, 23, 23, 23, 23, 23, 22], "at_375_°C_where_the_cycles_give_no_growth": {"left_on_each_nm2": {"I*": 4.4, "CCHCHCC*": 2.8, "CCHCHCHC*": 1.6, "Al*": 0.36}, "most_limiting_step": "CCHCHCC* → CHCHCC* + C*, in the dose and purge of H2. Its barrier on the bare face is 1.69 eV. Made ten times faster both ways, it raises the growth a few cycles later from 0.059 to 0.24, the most of 22 tried that pile up no residue. Over the last 20 of 200 more cycles the mean growth is 0.24 with that haste, and 0.059 without."}}, "RPBE": {"outcomes": {"50 to 425 °C": "no growth of CoAl", "450 to 500 °C": "etching", "525 to 650 °C": "etching; a dose converts or removes nearly all of the main solid within reach, so the amounts may depend on that assumed depth"}, "°C": [100, 150, 200, 250, 300, 350, 400], "Co in a cycle": [0, 0, 0, 0, 0, 0, -0.028], "Al in a cycle": [0, 0, 0, 0, 0, 0, -0.028], "Co from the precursor alone, with no sink for its carbon": [0, 0, 0, 0, 0, 0, 0], "Co from the precursor alone, if its residues can form solids, and its carbon graphite, with no barrier": [0, 0, 0, 0, 0, 0, 0], "C left in broken ligands by its first dose": [0, 0, 0, 0, 0, 0, 0], "at_400_°C_where_the_cycles_give_no_growth": {"left_on_each_nm2": {"I*": 4.4, "Co*": 0.33}}}, "rev-vdW-DF2, if every adsorbate crowds every other": {"50 to 375 °C": "no growth of CoAl", "400 °C": "no growth of CoAl, with solid C favoured", "425 °C": "no growth of CoAl", "450 to 475 °C": "self-limited growth, with solid C favoured", "500 to 650 °C": "self-limited growth"}, "rev-vdW-DF2, if a metal atom can join or leave the film with one halogen, as at a kink": {"50 to 350 °C": "no growth of CoAl", "375 to 475 °C": "self-limited growth, with solid C favoured", "500 to 650 °C": "self-limited growth"}}, "one_simulated_cycle": {"about": "Cycle 11 of rev-vdW-DF2's simulation at 400 °C, on each nm². Only the largest amounts are given.", "doses": [{"dose": "Co(EtCp)2", "gases_given_off_less_taken_up": {"H2(g)": 3.0, "Co(EtCp)2(g)": -0.49}, "left_after_its_purge": {"I*": 4.4, "CCHCHCC*": 3.0, "CCHCC*": 1.6, "Al*": 0.34}, "change_in_solids": {"CoAl(s)": 0.49}}, {"dose": "AlI3", "gases_given_off_less_taken_up": {"I2(g)": 1.2, "AlI3(g)": -0.97, "AlI(g)": 0.48, "I(g)": 0.11, "H2(g)": 0.012}, "left_after_its_purge": {"I*": 4.4, "CCHCHCC*": 3.0, "CCHCC*": 1.6, "Al*": 0.8}, "change_in_solids": {}}, {"dose": "H2", "gases_given_off_less_taken_up": {"H2(g)": -8.0, "CH4(g)": 2.5, "C2H4(g)": 2.2, "HI(g)": 0.021}, "left_after_its_purge": {"I*": 4.4, "CCHCHCC*": 1.9, "C*": 1.4, "Al*": 0.83, "CCHCC*": 0.75, "C2*": 0.26}, "change_in_solids": {}}]}, "simulated_window_up_to_400_°C": {"rev-vdW-DF2": "none", "r²SCAN+rVV10": "none", "optB88-vdW": "none", "RPBE": "none", "agreement": "No functional has one.", "rev-vdW-DF2, if every adsorbate crowds every other": "none", "rev-vdW-DF2, if a metal atom can join or leave the film with one halogen, as at a kink": "none", "self-limited growth, without the window's other conditions": {"rev-vdW-DF2": "375 to 400 °C", "r²SCAN+rVV10": "350 to 400 °C", "optB88-vdW": "400 °C", "RPBE": "none"}}}